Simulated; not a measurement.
{"formula": "CaMoSbO6", "space_group": "C2/c", "property": "band gap", "method": {"name": "HSE06, without phonons or spin–orbit coupling", "program": "dft", "known_error": "In our one test on a magnet of a 4d or 5d metal HSE06's gap was about 2 eV wider than the measured one, and in 44 magnetic insulators of 3d metals it missed by 0.7 eV on average."}, "notes": ["Those differ slightly, which adds to the error of any difference between the runs, and can by itself fail a check.", "Whether the gap is direct is judged in the zone of the magnetic cell, which is twice as large as the crystal's primitive cell and folds its bands.", "Spin–orbit coupling, which is left out, may change this gap.", "An atomic sphere holds only a third to three quarters of a 4d or 5d ion's spin.", "The remaining notes are on the crystal's structure and ground state.", "The gap in r²SCAN+U may be too narrow, but a U on Mo or W can also open a gap in a crystal that is really a metal.", "r²SCAN+U can choose the wrong magnetic order, or give one to a crystal that really has none.", "A U can give moments to a compound with one d electron that really has none, as it does the metal SrVO₃, and VO₂, whose ions really pair.", "With a U, an order of the d orbitals can distort a crystal far more than it really does."], "caution": "Some of these results are doubtful; see the notes after them.", "structure": {"cell": {"a": 5.164, "b": 9.353, "c": 9.93, "beta": 91.25}, "sites": [["Ca", "4a", 0, 0, 0], ["Mo", "4e", 0, 0.3372, 0.25], ["Sb", "4e", 0, 0.6599, 0.25], ["O", "8f", 0.1274, 0.4955, 0.1408], ["O", "8f", 0.1843, 0.1799, 0.141], ["O", "8f", 0.1903, 0.1902, 0.6434]], "relaxed_in": "r²SCAN+U (U = 2.7 eV on Mo)", "starting_structure": "a calculated one from the Alexandria database"}, "values": {"band_gap_eV": 1.77, "gap_type": "indirect", "least_direct_gap_eV": 1.87, "band_gap_with_spin_orbit_eV": null, "sizes_of_the_largest_moments_within_atomic_spheres_μB": {"Mo": 0.51}}, "ground_state": {"method": "r²SCAN+U", "program": "dft", "energy_above_hull_meV_per_atom": 101, "band_gap_eV": 1.4, "band_gap_with_spin_orbit_eV": 1.4, "magnetic_order": "antiferromagnetic"}, "notes_on_the_results": {"notes": ["HSE06 can hold up moments and open a false gap in a compound of a 4d or 5d metal that is really a metal, as many ruthenates and molybdates are.", "HSE06 with spin–orbit coupling isn't set up here for magnets. The change that the coupling makes in r²SCAN+U would leave a gap of 1.77 eV, but what it does to this partly filled shell there needn't hold in HSE06.", "The remaining notes are on the crystal's structure and ground state.", "The crystal's relaxation began in space group P-31c with 18 atoms in the primitive cell, and didn't keep that symmetry."]}, "run_times": {"this_property": ["HSE06 single point with band energies (36 atoms, 16 k-points, bands at 5 k-points, spin-polarised): 2.0 min on 16 vCPUs (AMD EPYC).", "PBEsol+U single point, 2 runs (36 atoms, 6 k-points, spin-polarised): 14 s each on 4 vCPUs (AMD EPYC).", "PBEsol+U search for the lowest filling of the orbitals (36 atoms, 6 k-points, spin-polarised, light settings): 2.5 min on 4 vCPUs (AMD EPYC).", "HSE06 single point with band energies (36 atoms, 16 k-points, bands at 5 k-points, spin-polarised): 14 min on 16 vCPUs (AMD EPYC).", "Together these used 4.3 vCPU-hours."]}}